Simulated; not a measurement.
{"formula": "MgAl2SiN4", "space_group": "I-42m", "property": "phonon spectrum", "method": {"name": "harmonic phonons by finite displacements in r²SCAN", "program": "The DFT code for the forces and phonopy 4.13 for the interpolation, with our own scripts for the force constants and sums", "known_error": "In our tests of r²SCAN on insulators without moments, the highest optical frequency at Γ, without any longitudinal shift, was typically 1.3% from the measured one (91 crystals) and the entropy at 298 K 1.2% (62), with nine in ten within about 6 and 4%, but one soft polar mode was 30% too low."}, "notes": ["The force constants are from frozen waves at 10 distinct wavevectors, on a superlattice that is at least 12 Å across.", "The LO–TO splitting is from Born charges and ε∞ found by perturbation theory with r²SCAN.", "The optical frequencies at Γ are without the shift of the longitudinal modes.", "The sums over the modes are given whether or not the crystal survives to each temperature, and leave out anharmonicity and thermal expansion.", "An instability between the calculated wavevectors could be missed, as could a weak one to a uniform strain.", "The Debye temperature is that of a Debye spectrum with the same mean frequency, and can lie far from the usual one, which rests on the sound waves.", "The dispersion's lines are in the reciprocal axes of the conventional cell, and run from Γ up to the wave that doubles the primitive cell. A point with * is interpolated, which is least sure for the lowest branches, and can make a real mode imaginary. At ζ = 0 the longitudinal modes have their shift for that direction.", "Wavevectors q are in the reciprocal axes of the conventional cell.", "The remaining notes are on the crystal's structure and ground state.", "The gap in r²SCAN is typically 20 to 30% too narrow, by our tests."], "structure": {"cell": {"a": 4.466, "c": 8.417}, "sites": [["Mg", "2a", 0, 0, 0], ["Al", "4d", 0, 0.5, 0.25], ["Si", "2b", 0, 0, 0.5], ["N", "8i", 0.2211, 0.2211, 0.3737]], "relaxed_in": "r²SCAN", "starting_structure": "a calculated one from the Alexandria database"}, "values": {"has_imaginary_modes": false, "highest_frequency_cm-1": 964, "optical_frequencies_at_gamma_cm-1": [338, 338, 345, 379, 437, 437, 489, 489, 584, 584, 585, 614, 615, 646, 679, 679, 707, 791, 791, 811, 812], "highest_longitudinal_frequency_at_gamma_cm-1": 964, "frequencies_at_zone_boundary_cm-1": {"q = (1/2, 1/2, 0)": [209, 216, 237, 241, 268, 270, 356, 370, 444, 466, 522, 570, 581, 600, 600, 632, 652, 661, 717, 745, 805, 821, 825, 865], "q = (1/2, 0, 1/2)": [214, 215, 275, 292, 298, 331, 388, 406, 413, 426, 479, 499, 573, 597, 619, 627, 649, 680, 719, 756, 806, 815, 877, 880], "q = (0, 0, 1)": [241, 241, 269, 269, 284, 340, 349, 349, 349, 387, 542, 542, 598, 598, 630, 647, 692, 692, 709, 718, 797, 797, 886, 925]}, "dispersion_cm-1": {"(ζ, 0, 0)": {"ζ = 0": [0, 0, 0, 338, 338, 345, 379, 437, 438, 489, 507, 584, 584, 585, 614, 615, 646, 679, 707, 742, 791, 811, 812, 952], "ζ = 1/4*": [126, 131, 183, 299, 311, 362, 375, 424, 427, 477, 490, 559, 580, 582, 615, 616, 656, 678, 710, 750, 805, 813, 814, 936], "ζ = 1/2": [197, 243, 246, 261, 354, 358, 365, 378, 395, 456, 478, 501, 578, 593, 614, 627, 651, 685, 708, 759, 806, 830, 848, 899], "ζ = 3/4*": [206, 235, 285, 291, 301, 338, 347, 350, 403, 422, 493, 525, 585, 589, 633, 642, 654, 692, 706, 747, 799, 829, 875, 899], "ζ = 1": [241, 241, 269, 269, 284, 340, 349, 349, 349, 387, 542, 542, 598, 598, 630, 647, 692, 692, 709, 718, 797, 797, 886, 925]}, "(ζ, ζ, 0)": {"ζ = 0": [0, 0, 0, 338, 338, 345, 379, 437, 438, 489, 507, 584, 584, 585, 614, 615, 646, 679, 707, 742, 791, 811, 812, 952], "ζ = 1/8*": [70, 101, 141, 319, 321, 360, 370, 420, 438, 491, 495, 574, 579, 584, 612, 623, 650, 674, 714, 746, 793, 811, 813, 944], "ζ = 1/4": [139, 196, 250, 274, 295, 347, 351, 361, 440, 491, 506, 558, 579, 581, 608, 634, 649, 671, 719, 752, 798, 808, 816, 921], "ζ = 3/8*": [203, 230, 230, 262, 283, 305, 316, 381, 421, 491, 518, 563, 578, 591, 603, 639, 645, 666, 717, 751, 803, 813, 820, 888], "ζ = 1/2": [209, 216, 237, 241, 268, 270, 356, 370, 444, 466, 522, 570, 581, 600, 600, 632, 652, 661, 717, 745, 805, 821, 825, 865]}, "(0, 0, ζ)": {"ζ = 0": [0, 0, 0, 338, 338, 351, 379, 437, 437, 489, 489, 584, 584, 593, 614, 646, 679, 679, 707, 709, 791, 791, 811, 964], "ζ = 1/4*": [76, 76, 89, 330, 330, 346, 374, 420, 420, 504, 504, 561, 585, 585, 629, 643, 681, 681, 709, 709, 791, 791, 821, 961], "ζ = 1/2": [146, 146, 175, 311, 311, 334, 361, 391, 391, 506, 525, 525, 590, 590, 637, 641, 685, 685, 709, 713, 793, 793, 845, 951], "ζ = 3/4*": [206, 206, 252, 288, 288, 328, 346, 363, 363, 440, 538, 538, 595, 595, 632, 646, 690, 690, 709, 717, 796, 796, 871, 936], "ζ = 1": [241, 241, 269, 269, 284, 340, 349, 349, 349, 387, 542, 542, 598, 598, 630, 647, 692, 692, 709, 718, 797, 797, 886, 925]}}, "density_of_states": {"bin_width_cm-1": 50, "percent_of_modes": [0, 0, 1, 3, 5, 8, 9, 7, 4, 6, 5, 9, 11, 5, 7, 2, 10, 4, 2, 0]}, "mean_frequency_cm-1": 532, "mean_frequency_by_element_cm-1": {"Mg": 358, "Al": 431, "Si": 528, "N": 627}, "debye_temperature_of_the_mean_frequency_K": 1021, "widest_gap_cm-1": 32, "branch_groups": [{"branches": 18, "range_cm-1": [0, 693], "kinetic_energy_percent": {"N": 40, "Al": 31, "Mg": 16, "Si": 12}}, {"branches": 2, "range_cm-1": [706, 759], "kinetic_energy_percent": {"N": 84, "Al": 11}}, {"branches": 4, "range_cm-1": [791, 964], "kinetic_energy_percent": {"N": 76, "Si": 20}}], "zero_point_energy_meV_per_atom": 98.9, "vibrational_free_energy_meV_per_atom": {"50 K": 99, "100 K": 99, "200 K": 96, "298 K": 88, "600 K": 34, "1000 K": -87}, "vibrational_entropy_J_per_K_mol_atoms": {"50 K": 0.1, "100 K": 1.1, "200 K": 5.2, "298 K": 10.1, "600 K": 23.1, "1000 K": 34.7}, "isochoric_heat_capacity_J_per_K_mol_atoms": {"50 K": 0.4, "100 K": 2.9, "200 K": 9.7, "298 K": 14.9, "600 K": 21.5, "1000 K": 23.6}, "isochoric_specific_heat_at_298_K_J_per_g_K": 0.734, "mean_on_site_force_constant_N_per_m": {"Mg": 209, "Al": 339, "Si": 547, "N": 355}, "rms_displacement_along_one_axis_at_298_K_Å": {"Mg": 0.065, "Al": 0.056, "Si": 0.051, "N": 0.06}, "rms_displacement_along_one_axis_at_0_K_Å": {"Mg": 0.047, "Al": 0.042, "Si": 0.038, "N": 0.048}, "rms_displacement_by_axis_at_298_K_Å": {"Mg": {"c": 0.07, "perpendicular to c": 0.062}, "Al": {"c": 0.058, "perpendicular to c": 0.055}, "Si": {"c": 0.052, "perpendicular to c": 0.051}, "N": {"c": 0.061, "perpendicular to c": 0.059}}}, "ground_state": {"method": "r²SCAN", "program": "dft", "energy_above_hull_meV_per_atom": 43, "magnetic_order": "none"}, "notes_on_the_results": {"notes": ["The zone's boundary is listed only where a wave doubles the cell. The softest mode there has 38% of its kinetic energy on Al, 31% on Mg and 30% on N. Mg moves furthest."]}, "run_times": {"this_property": ["r²SCAN single point, 35 runs: from 7 s (8 atoms, 128 k-points) to 16 s (16 atoms, 64 k-points) on 4 vCPUs (AMD EPYC), summing to 7.4 min.", "r²SCAN single point, 43 runs (32 atoms, 32 k-points): 6 to 12 s each on 16 vCPUs (AMD EPYC), summing to 6.4 min.", "r²SCAN DFPT permittivity and Born charges with their ground state (8 atoms, 5×5×5 k-mesh, further k-points of its own for the field's response): 9 s on 4 vCPUs (AMD EPYC).", "phonopy, phonon spectrum and thermal properties from given force constants (8 atoms): 3 s on 4 vCPUs (Intel Xeon).", "phonopy, phonon density of states from given force constants (8 atoms): 2 s on 4 vCPUs (Intel Xeon).", "phonopy, phonon dispersion from given force constants (8 atoms): 1 s on 4 vCPUs (Intel Xeon).", "Together these used 2.2 vCPU-hours."]}}